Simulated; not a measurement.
{"formula": "Ta2PtSe7", "space_group": "C2/m", "property": "surface energy and work function", "of": {"face": "(2 0 -1)", "termination": "Se (out of TaSe), with half a plane of Se at 1.49 Å, Ta at 1.92 Å, Se at 2.79 Å, half a plane of Se at 3.64 Å, Pt at 3.80 Å, Se at 4.21 Å, Se at 4.68 Å, Ta (out of TaSe) at 5.22 Å and Se at 5.93 Å beneath it as cut"}, "method": {"name": "r²SCAN+rVV10 on a slab", "program": "dft", "known_error": "In our r²SCAN tests, work functions were 0.2 eV too low on average and up to 0.7 (37 faces of 16 crystals), and five elements' mean surface energies within 21% of measurement; compounds' are untested."}, "notes": ["The surface stress is rough: in our test on one face of a metal, it went from 0.8 to 1.9 N/m with the mesh and the thickness.", "Layers, chains or molecules can stay where the learned potential left them, with forces under the limit, so the outer atoms' moves are unsure.", "The cut isn't flat, but goes round some atoms.", "The cut breaks 3.2 Ta–Se (2.75 Å) bonds per nm², for the two new faces together.", "The slab is bare and stoichiometric. A learned potential (PET-OMat) chose its cut and starting positions, from which r²SCAN+rVV10 relaxed it. A reconstruction may have been missed, and no other thickness was tried.", "The values leave out spin–orbit coupling."], "structure": {"cell": {"a": 14.217, "b": 3.547, "c": 18.822, "beta": 109.31}, "sites": [["Pt", "4i", 0.1899, 0, 0.2093], ["Ta", "4i", 0.2688, 0, 0.908], ["Ta", "4i", 0.3478, 0, 0.6016], ["Se", "4i", 0.0272, 0, 0.4187], ["Se", "4i", 0.0694, 0, 0.2934], ["Se", "4i", 0.1421, 0, 0.9891], ["Se", "4i", 0.2336, 0, 0.6955], ["Se", "4i", 0.2982, 0, 0.4475], ["Se", "4i", 0.3499, 0, 0.1706], ["Se", "4i", 0.4218, 0, 0.8717]], "relaxed_in": "r²SCAN+rVV10", "starting_structure": "a calculated one from the Materials Project", "slab": {"atoms": 40, "thickness_A": 14.2, "surface_cell": {"a": 3.55, "b": 17.87, "gamma": 84.3}}}, "values": {"surface_energy_J_per_m2": 0.37, "work_function_eV": 5.63, "tensile_surface_stress_averaged_over_directions_N_per_m": 0.4, "outer_atoms_move_out_from_slab_middle_A": {"Se": -0.29}}, "ground_state": {"method": "r²SCAN+rVV10", "program": "dft", "energy_above_hull_meV_per_atom": 4, "magnetic_order": "none"}, "run_times": {"this_property": ["The learned potential PET-OMat, first guess at the structure, which DFT may not use (20 atoms): 14 s on 4 vCPUs (AMD EPYC).", "The learned potential PET-OMat, screening and relaxations of candidate slabs, 4 runs: from 2.7 min (at most 112 atoms, 1 face) to 7.2 min (at most 112 atoms, 14 faces) on 16 vCPUs (AMD EPYC), summing to 18 min.", "r²SCAN+rVV10 relaxation in a fixed cell, 3 runs (cell with vacuum): from 98 s (40 atoms, 22 k-points, 6 steps) to 3.9 min (80 atoms, 11 k-points, 7 steps) on 16 vCPUs (AMD EPYC), summing to 7.9 min.", "r²SCAN+rVV10 single point, 6 runs: from 70 s (40 atoms, 48 k-points, cell with vacuum) to 3.8 min (80 atoms, 32 k-points, cell with vacuum) on 16 vCPUs (AMD EPYC), summing to 14 min.", "Together these used 11 vCPU-hours.", "These runs were for 3 cuts of its faces together."]}}